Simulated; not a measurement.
{"formula": "Pb2ZrTiO6", "space_group": "P4mm", "property": "lattice thermal conductivity", "of": {"temperature_K": 300}, "method": {"name": "harmonic phonons by finite displacements in r²SCAN", "program": "Our DFT code for the forces and phonopy 4.13 for the interpolation, with our own scripts for the force constants and sums", "known_error": "In our tests of r²SCAN, 11 of 136 crystals with a measured structure had an imaginary mode, and in 7 crystals whose lowest mode was at 20i to 73i cm⁻¹, VASP's lay within 9 cm⁻¹ of it."}, "notes": ["The vibrations are calculated without spin–orbit coupling, which can shift them with such heavy atoms.", "The remaining notes are on the crystal's structure and ground state.", "The gap in r²SCAN is typically 20 to 30% too narrow, by our tests."], "structure": {"cell": {"a": 3.999, "c": 8.565}, "sites": [["Pb", "1a", 0, 0, 0], ["Pb", "1a", 0, 0, 0.4698], ["Zr", "1b", 0.5, 0.5, 0.711], ["Ti", "1b", 0.5, 0.5, 0.2056], ["O", "1b", 0.5, 0.5, 0.4109], ["O", "1b", 0.5, 0.5, 0.9393], ["O", "2c", 0.5, 0, 0.1733], ["O", "2c", 0.5, 0, 0.6519]], "relaxed_in": "r²SCAN", "starting_structure": "a calculated one from the Materials Project"}, "values": {"conductivity_W_per_m_K": null}, "ground_state": {"method": "r²SCAN", "program": "our DFT code", "energy_above_hull_meV_per_atom": 37, "magnetic_order": "none"}, "notes_on_the_results": {"notes": ["No conductivity was calculated, since the Boltzmann equation needs every phonon to be real.", "There are imaginary modes at 2 of the 8 wavevectors that were calculated. The lowest calculated mode is 19i cm⁻¹ at Z. It has 82% of its kinetic energy on Pb, and moves the atoms mostly perpendicular to c. So the crystal would probably distort at 0 K, unless zero-point motion prevents it. Heat can make such a structure stable, which harmonic phonons can't show.", "The remaining notes are on the crystal's structure and ground state.", "Another structure of this formula, one from the Materials Project in space group P4mm too but with its atoms arranged differently, lies 16 meV per atom below the crystal."]}, "run_times": {"this_property": ["Our DFT code, r²SCAN single point (10 atoms, 256 k-points): 18 s on 4 vCPUs (AMD EPYC).", "Our DFT code, r²SCAN single point, 74 runs: from 10 s (10 atoms, 256 k-points) to 80 s (40 atoms, 64 k-points) on 16 vCPUs (AMD EPYC), summing to 37 min.", "Our DFT code, r²SCAN DFPT permittivity and Born charges with their ground state (10 atoms, 100 k-points, further k-points of its own for the field's response): 22 s on 4 vCPUs (AMD EPYC).", "phonopy, phonon spectrum and thermal properties from given force constants (10 atoms): 3 s on 4 vCPUs (AMD EPYC).", "phonopy, phonon density of states from given force constants (10 atoms): 2 s on 4 vCPUs (AMD EPYC).", "Together these used 9.9 vCPU-hours."]}}